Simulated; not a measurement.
{"formula": "SrEuAg2Te2F2", "space_group": "P4mm", "property": "effective masses", "method": {"name": "r²SCAN without spin–orbit coupling or phonons, as the bare bands' conductivity masses, averaged over each edge's carriers at 300 K", "program": "The DFT code and BoltzTraP2 26.3.1", "known_error": "We have no test on magnets or on bands as narrow as its holes', whose masses depend strongly on the functional, and whose real carriers often hop as small polarons."}, "notes": ["A carrier's mass is the harmonic mean over directions.", "The distance to the next band is the least at one k-point, among the states within 0.1 eV of the edge.", "A density-of-states mass is that of one band with both spins which would hold as many carriers.", "The moments are held in their order, which a real crystal may have lost at 300 K. Another order, even of nearly the same energy, can halve or double a heavy mass.", "Values are capped at 50 mₑ. A heavier mass is only rough, and the interpolation's noise can make it far too light.", "r²SCAN puts europium's filled 4f states too high, so the holes here may be theirs where a real crystal's aren't.", "The remaining notes are on the crystal's structure and ground state.", "r²SCAN can make the volume of a compound of divalent Eu 5% too small.", "r²SCAN puts europium's filled 4f states too high, so the real gap may be much wider than r²SCAN's.", "The ground state's two gaps alone don't show whether spin–orbit coupling has inverted the bands.", "With spin–orbit coupling a gap in r²SCAN is usually too narrow, unless the bands are inverted, so it needn't be nearer the real one than the gap without.", "r²SCAN can choose the wrong magnetic order, or give one to a crystal that really has none."], "caution": "Some of these results are doubtful; see the notes after them.", "values": {"electron_mass_mₑ": 0.26, "electron_masses_by_direction_mₑ": {"in the ab plane": 0.24, "along c": 0.33}, "electron_density_of_states_mass_mₑ": 0.16, "effective_density_of_conduction_states_at_300_K_per_cm3": 1.6e+18, "conduction_bottom_at": "Γ", "distance_to_the_next_conduction_band_of_its_spin_eV": 1.05, "distance_to_the_conduction_bottom_of_the_other_spin_eV": 0.14, "hole_mass_mₑ": "over 50", "hole_masses_by_direction_mₑ": {"in the ab plane": "over 50", "along c": "over 50"}, "hole_density_of_states_mass_mₑ": 28, "effective_density_of_valence_states_at_300_K_per_cm3": 3.7e+21, "valence_top_at": "A", "distance_to_the_next_valence_band_of_its_spin_eV": 0.0, "distance_to_the_valence_top_of_the_other_spin_eV": 1.31}, "structure": {"cell": {"a": 4.312, "c": 9.686}, "sites": [["Ag", "2c", 0.5, 0, 0], ["Sr", "1a", 0, 0, 0.3684], ["Eu", "1b", 0.5, 0.5, 0.6412], ["Te", "1a", 0, 0, 0.7998], ["Te", "1b", 0.5, 0.5, 0.2002], ["F", "2c", 0.5, 0, 0.503]], "relaxed_in": "r²SCAN", "starting_structure": "a calculated one from the Open Quantum Materials Database"}, "ground_state": {"method": "r²SCAN", "program": "dft", "energy_above_hull_meV_per_atom": 7, "magnetic_order": "ferromagnetic", "kind_of_order_is_decided_in_this_method": false}, "notes_on_the_results": {"notes": ["Spin–orbit coupling, which is left out, takes much of r²SCAN's gap, so the real masses may be far from these, and even several times lighter.", "Holes, whose edge lies at A: 83 mₑ in the ab plane and 510 along c, with a harmonic mean of 120. Their density-of-states mass, that of one band with both spins which would hold as many carriers as all their valleys do, is 27.7 mₑ. At the edge's own wavevector, the next band of its spin lies 0.08 eV lower. Among the states within 0.1 eV of the edge, that vertical distance falls to zero. The other spin's edge lies about 1.31 eV lower.", "HSE06 puts the valence top at Z, so the holes' masses may differ from these.", "The gap of these bands, 0.47 eV, is well under HSE06's, 2.05, so a light band's mass is probably too light.", "A check of the slopes at some points suggests that the interpolation makes the holes about 9% too light.", "The remaining notes are on the crystal's structure and ground state.", "The magnetic order is undecided, since the lowest states are too close to rank with confidence.", "The gap depends on the order: in r²SCAN and on the same k-points, another state, with opposed spins and no net moment, has a gap that is 0.10 eV wider."]}, "run_times": {"this_property": ["r²SCAN single point with band energies, 3 runs (8 atoms, 216 k-points, spin-polarised): from 52 s (bands at 36 k-points) to 62 s (bands at 49 k-points) on 4 vCPUs (Intel Xeon), summing to 2.8 min.", "r²SCAN single point with band energies, 3 runs (8 atoms, 216 k-points, spin-polarised): from 16 s to 1.8 min (both of those: bands at 320 k-points) on 16 vCPUs, summing to 2.4 min.", "BoltzTraP2, band interpolation and Boltzmann transport (8 atoms, 9 bands, 144 irreducible k-points): 10 s on 4 vCPUs (AMD EPYC).", "Together these used 50 vCPU-minutes."]}}